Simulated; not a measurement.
{"film": "amorphous InGaZnO₄", "defect": "one added H", "method": "Plane-wave PAW DFT in VASP 6.6.1, with the potentials In_d, Ga_d_GW, Zn, O and H, at 450 eV, in a periodic amorphous cell of about 72 metal atoms, made self-consistent at the one k-point (¼, ¼, ¼). Each run begins with a rough one in PBEsol, which in a charged cell gives a BRMIX warning, as it starts from neutral atoms. Every run is a single point at a structure that r²SCAN relaxed in our DFT code, in a cell that a learned potential had quenched. A defect's structure is a minimum from a search about one site. It needn't be the lowest there, nor its charge the stable one. The cell has one defect for about 100 O, and a uniform background cancels any charge. Its O are matched to the perfect film's by the least movement, which also names any vacant site, and a distance from the defect is from the nearest of that site and its H. r²SCAN and LAK are meta-GGAs, and HSE06 is a screened hybrid. A shift is a core electron's binding energy, as XPS sees it, less its element's mean in the perfect cell. An initial-state shift has no hole, and is that of the depth of r²SCAN's 1s level, for the metals too. A shift with the hole comes from the cost in total energy of taking an electron from one atom's O 1s, In 3d, Ga 2p or Zn 2p shell and out of the cell, while the valence electrons relax, without spin, and the atoms and the other core electrons are held. That cost less the 1s level's depth is set against its mean over eight O, or two atoms of that metal, drawn at random from the perfect cell, and the difference is added to the initial-state shift. A defect's cell is aligned with the perfect one on the levels of the half of the atoms that lie furthest from the defect. The atoms described are any hydroxyl's O, the nearest metal to any H on metal and, where electrons are trapped, the nearby metal or pair of metals whose spheres gain most s electrons in r²SCAN. Beside an H, those must also match the metals that hold the electrons in our DFT code. If that leaves no O or no metal, the most changed one is added, which is that within 4 Å whose 1s level the defect moves most, up or down. In, Ga and Zn count as bonded to O within 2.65, 2.35 and 2.5 Å, and to H within 2.45, 2.2 and 2.25, and H to O within 1.3.", "film's_making": "The film is modelled by 8 cubic, periodic and stoichiometric cells of 168 atoms, with no surface and no hydrogen of their own. A learned potential cooled each from a melt, at 10 K/ps from 1,900 to 700 K, at no pressure. r²SCAN relaxed the cells to zero pressure, though a cube keeps a shear stress of about 1 GPa, and aged them: it put a vacancy (neutral, and +2) or a proton at each O, or a hydride beside each metal atom, relaxed, undid that and relaxed again, and kept any form that was over 0.04 eV lower with no O–O or metal–metal bond. A wider search can still find lower ones. A sputtered or ALD film isn't made so, and its structure may differ.", "known_errors": "An initial-state shift can have the wrong sign beside a defect: in our first 450 or so defects, r²SCAN's hole added 0.4 to 1.0 eV at a hydroxyl, and took 0.3 to 1.0 eV from a metal with trapped electrons, 0.2 ± 0.1 from a hydride's metal and 0.1 ± 0.2 from an O beside a vacancy. Beside a charged defect that was alone, with no free carriers, the shifts would be roughly 0.2 eV higher for each positive charge and lower for each negative one, which can be 100% of them, and that isn't added. The few drawn atoms leave the zero of the shifts with a hole unsure by about 0.04 eV, or 8% of a shift of 0.5 eV. In five defects' cells, a cutoff of 600 eV or four k-points moved r²SCAN's shifts by at most 0.01 eV, or 2% of their mean size. Between gases, such shifts were within about 5% of those of PySCF with all electrons, though each metal had only two or three gases. No larger cell was tried, and no second code has repeated a film.", "lab_check": "Against hydroxyls' measured O 1s shifts in eight crystalline hydroxides and oxyhydroxides, r²SCAN's were 14% (0.16 eV) off on average, mostly too small, which passes our bar of 25%. LAK's and HSE06's were 12% off. In amorphous InGaZnO₄, ZnGa₂O₄ and ZnAl₂O₄, seven separations of O 1s from a metal's line, less the same in that metal's own oxide, were 92% (0.23 eV) off in r²SCAN, which misses that bar, though the sources themselves scatter by 0.1 to 0.3 eV. The shifts of metal–metal bonds in GaSe and InSe had the right sign and were 33% too small, but are too few for a test. No shift at a vacancy or a hydride was checked.", "series": "XPS shifts: added H atoms in amorphous InGaZnO₄", "cell": {"name": "cell 3, site 113, from a search of the whole cell", "atoms_with_no_defect": "In24 Ga24 Zn24 O96", "side_Å": 12.92, "film's_density_g/cm³": 5.84}, "charge": "−1", "hydrogen_is": "a hydroxyl", "atoms_within_4_Å_of_the_defect_or_described_below,_by_their_numbers_in_this_cell,_xyz_in_Å": "H 168: 0.00 0.00 0.00; O 130: -0.31 -0.92 -0.01; O 135: -0.04 1.98 0.84; Ga 25: 0.67 -2.31 0.85; Ga 43: -2.02 -1.29 1.18; In 7: 2.22 1.64 0.72; O 131: -1.48 -0.13 2.53; Ga 42: -1.37 1.73 2.06; O 163: 1.39 -1.49 2.30; O 113: 2.22 1.66 -1.58; O 114: -0.20 0.62 -3.15; O 118: -3.07 -1.08 -0.26; O 92: 2.13 -1.25 -2.15; O 133: 3.30 -0.07 0.18; O 165: -1.07 -2.86 1.37; Ga 46: 0.76 2.06 -2.66; In 9: 0.51 0.08 3.44; In 12: -2.50 -1.00 -2.24; Ga 40: 3.23 0.10 -1.70; O 148: 1.98 1.37 2.77; Zn 58: 0.73 -1.11 -3.43; O 122: -0.83 -2.20 -3.02; O 125: 1.52 -3.66 -0.01; O 147: 0.39 3.59 -1.71; Zn 52: -3.88 0.59 -3.83", "about_this_form": ["Unlike most, this form came from a search of the whole cell, and its H lies within 3.5 Å of the site.", "Its H is bonded as at charge +1, and metals nearby trap the two further electrons. Except in Ga-rich films with no In, such forms nearly always lie over their site's form at +1 in HSE06, even with the Fermi level at the conduction edge.", "The film doesn't go back once this defect is undone, so its changes include a lasting rearrangement."], "atoms": [{"line": "O 1s of atom 130", "is": "a hydroxyl's O", "neighbours_(and_how_many_O_each_metal_has)": "Ga at 1.91 Å (4 O), Ga at 2.12 Å (5 O); H at 0.967 Å", "from_the_defect_Å": 0.97, "in_the_perfect_film": "Ga at 1.86 Å (4 O), Ga at 2.04 Å (5 O), In at 2.15 Å (6 O)", "moved_from_there_Å": 0.3, "initial-state_shift_in_r²SCAN_eV": 0.47, "of_which_the_change_from_the_perfect_film_eV": 1.05, "shift_with_the_hole_eV": {"r²SCAN": 1.32, "LAK": 1.47, "HSE06": 1.34}}, {"line": "In 3d of atom 12", "is": "a metal with a share of the trapped electrons", "neighbours": "O at 2.06, 2.20 and 2.30 Å; nearest metal Zn at 2.64 Å", "from_the_defect_Å": 3.51, "in_the_perfect_film": "O at 2.08, 2.13, 2.15, 2.15, 2.49 and 2.58 Å; nearest metal Ga at 3.00 Å", "moved_from_there_Å": 0.79, "s_electrons_gained_in_r²SCAN": 0.17, "initial-state_shift_in_r²SCAN_eV": 0.3, "of_which_the_change_from_the_perfect_film_eV": 0.14, "shift_with_the_hole_eV": {"r²SCAN": -0.18, "LAK": -0.17, "HSE06": -0.22}}, {"line": "Zn 2p of atom 52", "is": "a metal with a share of the trapped electrons", "neighbours": "O at 2.03, 2.04 and 2.07 Å; nearest metal In at 2.64 Å", "from_the_defect_Å": 5.49, "in_the_perfect_film": "O at 1.89, 1.94, 2.02 and 2.07 Å; nearest metal Zn at 2.72 Å", "moved_from_there_Å": 0.24, "s_electrons_gained_in_r²SCAN": 0.05, "initial-state_shift_in_r²SCAN_eV": 0.95, "of_which_the_change_from_the_perfect_film_eV": 0.63, "shift_with_the_hole_eV": {"r²SCAN": 0.35, "LAK": 0.35, "HSE06": 0.32}}], "other_atoms_within_4_Å": {"columns": "the atom (and its neighbours), its distance from the defect in Å, its initial-state shift in r²SCAN, and the change in that from the perfect film, in eV", "rows": ["O 135 (InGaZn) 2.15 0.00 0.15", "Ga 25 (4 O) 2.55 0.11 0.36", "Ga 43 (5 O) 2.67 -0.05 0.20", "In 7 (6 O, was 5 O) 2.85 0.37 0.12", "O 131 (In2Ga2) 2.93 0.63 0.03", "Ga 42 (4 O) 3.02 0.32 0.08", "O 163 (In2Ga) 3.07 -0.26 0.11", "O 113 (InGa2) 3.19 0.34 -0.08", "O 114 (GaZn2, was InGaZn2) 3.21 0.04 -0.44", "O 118 (In2Ga) 3.27 -0.40 0.09", "O 92 (InGaZn) 3.28 -0.29 -0.07", "O 133 (InGa2) 3.30 0.19 0.15", "O 165 (Ga3) 3.34 0.33 0.28", "Ga 46 (4 O) 3.45 0.33 -0.14", "In 9 (5 O) 3.48 0.17 0.04", "Ga 40 (4 O) 3.64 -0.16 0.02", "O 148 (In2Ga) 3.67 -0.36 0.03", "Zn 58 (4 O) 3.68 -0.47 -0.36", "O 122 (InGaZn2) 3.83 -0.32 -0.35", "O 125 (InGaZn2) 3.96 0.00 0.18", "O 147 (InGa2) 3.99 0.26 -0.04"]}, "initial-state_shifts_in_r²SCAN_of_the_cell's_95_O_other_than_a_hydroxyl's": {"mean_change_from_the_perfect_film_of_the_13_within_4_Å_eV": 0.0, "greatest_eV": {"here": 0.68, "at_the_same_sites_in_the_perfect_film": 1.0}, "number_over_+0.8_eV": {"here": 0, "at_the_same_sites_in_the_perfect_film": 2}}, "rough_addition_to_the_shifts_beside_the_defect_if_it_were_alone,_with_no_background_or_free_carriers,_as_a_point_charge_in_the_film's_calculated_static_permittivity_eV": -0.2, "mean_seconds_for_one_hole_on_16_vCPUs,_with_the_last_two_starting_from_r²SCAN's_orbitals": {"the start in PBEsol": 283, "r²SCAN": 541, "LAK": 619, "HSE06": 2891}, "run_times": ["r²SCAN ground state, with core levels and field gradients, in VASP, 2 runs (168 to 169 atoms): 440 to 784 s each on 16 vCPUs (AMD EPYC).", "single points with a core hole in r²SCAN, then LAK, then HSE06, in VASP, 3 runs (169 atoms): 3,951 to 4,941 s each on 16 vCPUs (AMD EPYC).", "LAK ground state, with core levels and field gradients, in VASP (169 atoms): 781 s on 16 vCPUs (AMD EPYC).", "HSE06 ground state, with core levels and field gradients, in VASP (169 atoms): 3,118 s on 16 vCPUs (AMD EPYC)."]}